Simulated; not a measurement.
{"formula": "CsSr2Cr2F11", "space_group": "I4/mmm", "property": "refractive index and optical absorption", "method": {"name": "r²SCAN+U by independent particles, moved to HSE06's gap, without excitons, local fields, phonons or spin–orbit coupling", "program": "dft", "known_error": "We have no test on magnets, and in our tests on 54 other crystals with direct gaps over 1.2 eV, it missed the refractive index measured below the gap by 3% on average."}, "notes": ["In a magnet one shift for all transitions is crude, and those within an ion's own shell, which colour many such crystals, are missing.", "The onsets share the error of HSE06's gap. In our tests on 44 magnetic insulators of 3d metals, HSE06 missed the measured gap, mostly an edge of absorption, by 0.7 eV on average, and was usually too wide.", "Coordinates of k are in the reciprocal axes of the conventional cell.", "The remaining notes are on the crystal's structure and ground state.", "In our tests on five chlorides and bromides, the gap in r²SCAN with a U was up to 1.5 eV too narrow. We have tested no fluoride, whose gap may be several eV too narrow.", "r²SCAN+U can choose the wrong magnetic order, or give one to a crystal that really has none."], "caution": "Some of these results are doubtful; see the notes after them.", "values": {"refractive_index_at_long_wavelengths": 1.49, "electronic_permittivity": 2.22, "refractive_index_at_589_nm": 1.5, "birefringence_at_long_wavelengths": 0.002, "birefringence_at_589_nm": 0.002, "abbe_number": 79, "onset_of_direct_absorption_at_1_per_μm_eV": 6.88, "onset_above_band_gap_eV": 0.93, "onset_of_direct_absorption_at_10_per_μm_eV": 6.91, "direct_absorption_at_589_nm_per_μm": 0, "efficiency_of_an_ideal_solar_cell_0.5_μm_thick_by_direct_absorption_percent": 0.0}, "structure": {"cell": {"a": 5.815, "c": 14.97}, "sites": [["Cs", "2a", 0, 0, 0], ["Sr", "4d", 0, 0.5, 0.25], ["Cr", "4e", 0, 0, 0.3706], ["F", "2b", 0, 0, 0.5], ["F", "4e", 0, 0, 0.2452], ["F", "16m", 0.2306, 0.2306, 0.3596]], "relaxed_in": "r²SCAN+U (U = 1 eV on Cr)", "starting_structure": "a calculated one, made by putting other elements into a structure from the Materials Project or the Crystallography Open Database and relaxing it with the learned potential PET-OMat"}, "ground_state": {"method": "r²SCAN+U", "program": "dft", "energy_above_hull_meV_per_atom": 2, "magnetic_order": "antiferromagnetic"}, "notes_on_the_results": {"notes": ["Every transition is moved up by 1.78 eV, which makes the least direct gap 5.98 eV, as in HSE06. The band gap in HSE06 is 5.95 eV, and without phonons nothing is absorbed between the two.", "The transition across r²SCAN+U's least direct gap, at the zone-boundary point k = (0, 0, 1), is forbidden or nearly so: its Kane energy 2|p|²/m is under 0.01 eV. The first transition at that point whose mean Kane energy is 1 eV or more lies 2.94 eV higher.", "Direct absorption that is under 1 per μm, but can still matter in a thick piece, begins at the least direct gap of 5.98 eV.", "Some polarisation reaches 1 per μm at 6.12 eV, but from 6.34 to 6.87 eV none does, and only at 6.92 eV do they all. By axis, it is first reached at 6.12 eV across c and 6.87 eV along c. In between, the strongest absorption falls back to 0.00 per μm, at 6.62 eV.", "Up to 13 eV, the mean ε₂, smoothed by 0.1 eV, has 6 peaks, of which the lowest in energy and the most prominent are 0.29 at 6.9 eV, 1.4 at 8.7 eV, 1.4 at 9.2 eV and 2.7 at 10.0 eV.", "A weaker band lies below the main absorption, and the onset at 1 per μm may be either's."]}, "run_times": {"this_property": ["HSE06 single point with band energies (16 atoms, 32 k-points, bands at 4 k-points, spin-polarised): 36 s on 16 vCPUs (AMD EPYC).", "r²SCAN+U single point with independent-particle optics (16 atoms, 147 k-points, 140 bands, k·p interpolation between the k-points, spin-polarised): 4.3 min on 4 vCPUs (Intel Xeon).", "r²SCAN+U single point with independent-particle optics (16 atoms, 147 k-points, 1 k-point for the optics, 50 empty bands, spin-polarised): 2.4 min on 4 vCPUs (Intel Xeon).", "Together these used 36 vCPU-minutes."]}}